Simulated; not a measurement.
{"formula": "La2Ir2Ag", "space_group": "Immm", "property": "Bader charges", "method": {"name": "r²SCAN, with Bader's analysis of the density", "program": "our DFT code", "known_error": "In our tests on over 100 crystals, our DFT code's and VASP's mean charges of an element differed by 0.01 e in the median, and by about 0.3 e at most, in perchlorates, where our DFT code's match a calculation with all the electrons."}, "notes": ["A Bader charge is not an oxidation state: in a salt it's usually smaller, and in an alloy it also counts how the atoms share the space.", "Our own script averages the atoms' charges, and gives any maximum of the density on a bond between two like atoms of a non-metal or metalloid to those atoms.", "Electrons between the atoms, as in an electride, count as an atom's unless the density has a maximum there.", "The values leave out spin–orbit coupling."], "structure": {"cell": {"a": 4.585, "b": 5.909, "c": 8.411}, "sites": [["La", "4i", 0, 0, 0.2925], ["Ir", "4g", 0, 0.278, 0], ["Ag", "2b", 0, 0.5, 0.5]], "relaxed_in": "r²SCAN", "starting_structure": "a calculated one from the Alexandria database"}, "values": {"mean_charges_e": {"La": 1.45, "Ir": -1.26, "Ag": -0.37}, "mean_basin_volumes_Å3": {"La": 21.3, "Ir": 25.0, "Ag": 21.4}}, "ground_state": {"method": "r²SCAN", "program": "our DFT code", "energy_above_hull_meV_per_atom": 57, "magnetic_order": "none"}, "run_times": {"this_property": ["Our DFT code, r²SCAN single point with Bader charges (5 atoms, 756 k-points): 22 s on 4 vCPUs (AMD EPYC)."]}}